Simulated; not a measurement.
{"formula": "Cr2Pd9Cu", "space_group": "P4/mmm", "property": "magnetic ground state among collinear orders", "method": {"name": "r²SCAN", "program": "dft", "known_error": "On metals of V to Ni other than oxides and halides in our tests, it told rightly whether a magnet has a net moment or is an antiferromagnet in 82 of 96, made strong magnets' net moments 14% too large on average, and gave moments to 13 of 22 that have no magnetic order. Its competing phases and elements may have used any of our builds. Put on one zero, their energies agreed within 0.13 meV per atom in nine of ten, but about one magnetic run in fifty ended in another state."}, "notes": ["The moments are spins alone, and a site's is that within a sphere whose radius is about 0.4 of its atom's shortest bond.", "r²SCAN puts the magnetic metals Cr, Fe and Co too low in energy beside many of their compounds, so one that has been made can seem unstable, most of all where that element is among its competing phases.", "Plain r²SCAN's moments in the antiferromagnetic metals that we tested were about right where the measured ones are large, but 1 to 2 μB too high where those are about 2 μB or less. Plain r²SCAN also gives moments, small or large, to many metals that have no magnetic order."], "caution": "Some of these results are doubtful; see the notes after them.", "values": {"magnetic_order": "antiferromagnetic", "kind_of_order_is_decided_in_this_method": true, "net_moment_μB_per_formula_unit": 0.0, "site_moments_μB": {"Cr": [3.38, -3.38]}, "list_of_orders": [{"order": "the ground state's order (spins opposed in all of the Cr–Cr pairs at 3.87 Å, all at 3.91 Å and all at 7.74 Å)", "energy_meV_per_magnetic_atom": -131}, {"order": "spins opposed in all of the Cr–Cr pairs at 3.87 Å, all at 3.91 Å and none at 7.74 Å", "energy_meV_per_magnetic_atom": -128}, {"order": "spins opposed in all of the Cr–Cr pairs at 3.87 Å, none at 3.91 Å and all at 7.74 Å", "energy_meV_per_magnetic_atom": -53}, {"order": "spins opposed in all of the Cr–Cr pairs at 3.87 Å, none at 3.91 Å and none at 7.74 Å", "energy_meV_per_magnetic_atom": -47}, {"order": "parallel spins", "energy_meV_per_magnetic_atom": 0}]}, "structure": {"cell": {"a": 3.879, "c": 11.602}, "sites": [["Cr", "2g", 0, 0, 0.3308], ["Pd", "1c", 0.5, 0.5, 0], ["Pd", "2e", 0, 0.5, 0.5], ["Pd", "2h", 0.5, 0.5, 0.3321], ["Pd", "4i", 0, 0.5, 0.1643], ["Cu", "1a", 0, 0, 0]], "relaxed_in": "r²SCAN", "starting_structure": "a calculated one from the Alexandria database"}, "ground_state": {"method": "r²SCAN", "program": "dft", "energy_above_hull_meV_per_atom": 6}, "notes_on_the_results": {"notes": ["By their coarse meshes of k-points, the list's energies can be several meV off.", "Spins are opposed in all of the Cr–Cr pairs at 3.88 Å and in all at 3.93 Å.", "This is the lowest state found from 12 collinear starts. The list's distances and energies, per Cr, are from rougher runs with fewer k-points, on the structure relaxed from parallel spins. With the two compared states relaxed and with the full k-points, this state lies 124 meV per Cr below parallel spins. The list leaves out further states, from −23 up."]}}